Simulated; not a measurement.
{"formula": "Ca2Pt2O7", "space_group": "Fd-3m", "property": "relaxed structure and formation energy", "method": {"name": "r²SCAN", "program": "our DFT code", "known_error": "On oxides and halides in our tests, it missed measured formation enthalpies by 0.07 eV per atom and volumes by 1% on average. Its competing phases and elements may have used any of our builds. Put on one zero, their energies agreed within 0.13 meV per atom in nine of ten, but about one magnetic run in fifty ended in another state."}, "notes": ["A learned potential took the relaxation's first steps, and DFT finished it. No distortion of lower symmetry was looked for, except any that an order of spins or orbitals brings, so the crystal may be unstable against one.", "The values with spin–orbit coupling rest on a further run, with no atom moved and the spins started along c. All the others leave it out. In our tests on six compounds, our DFT code and VASP differed by 0.01 eV per atom on average in the coupling's effect on the formation energy.", "The hull is built from a list of measured and predicted phases of these elements, in the same method. Most of those were relaxed by a learned potential and then loosely by DFT, which in a few left the potential's cell as it was.", "In our tests the cohesive energies of 22 transition metals missed by 0.4 eV per atom on average, and a compound carries its elements' errors in proportion.", "The states at the Fermi level are averaged over about 0.1 eV.", "A label such as O1 counts that element's sites, in the structure's order.", "The formation energy is relative to fcc Ca, fcc Pt and O₂ molecules.", "Our list of phases has no other structure of this formula, so none was compared.", "Without a U, r²SCAN can turn an insulating oxide or halide with moments into a metal.", "The magnetic orders were compared without spin–orbit coupling, which is strong on Pt, and can change which is lowest.", "r²SCAN can give a metal moments that are too large, or that the real one lacks, and can choose the wrong order."], "caution": "Some of these results are doubtful; see the notes after them.", "structure": {"origin_choice": 2, "cell": {"a": 10.218}, "sites": [["Ca", "16c", 0, 0, 0], ["Pt", "16d", 0.5, 0.5, 0.5], ["O", "8a", 0.125, 0.125, 0.125], ["O", "48f", 0.4213, 0.125, 0.125]], "relaxed_in": "r²SCAN", "before_relaxation": {"source": "a calculated one from the Alexandria database", "space_group": "Fd-3m", "origin_choice": 2, "cell": {"a": 10.347}, "sites": [["Ca", "16c", 0, 0, 0], ["Pt", "16d", 0.5, 0.5, 0.5], ["O", "8a", 0.125, 0.125, 0.125], ["O", "48f", 0.421, 0.125, 0.125]]}}, "values": {"formation_energy_eV_per_atom": -1.594, "energy_above_hull_meV_per_atom": 39, "cohesive_energy_eV_per_atom": 4.81, "band_gap_eV": 0.0, "states_at_fermi_level_per_eV_per_atom": 0.49, "unenhanced_sommerfeld_coefficient_mJ_per_K2_per_mol_of_atoms": 1.16, "density_g_per_cm3": 7.25, "volume_Å3_per_atom": 12.12, "magnetic_order": "ferromagnetic", "kind_of_order_is_decided_in_this_method": true, "net_moment_μB_per_formula_unit": 2.0, "formation_energy_with_spin_orbit_eV_per_atom": -1.62, "band_gap_with_spin_orbit_eV": 0.0, "states_at_fermi_level_with_spin_orbit_per_eV_per_atom": 0.52, "dimensions_of_bonding": 3, "is_polar": false, "nearest_neighbours_Å": {"Pt–O": 1.98, "Ca–O": 2.21}, "neighbours": {"Ca": "8 O (2 at 2.21 and 6 at 2.52 Å, the nearest two 180° apart)", "Pt": "6 O at 1.98 Å [PtO₆ octahedron, angles 84 to 96°]", "O1": "4 Ca at 2.21 Å", "O2": "2 Pt at 1.98 Å (132° apart) and 2 Ca at 2.52 Å"}, "shortest_distances_of_other_pairs_Å": {"Ca–Ca": 3.61, "Ca–Pt": 3.61, "Pt–Pt": 3.61}, "lowest_mixture_of_other_formulas": [{"formula": "CaPtO3", "space_group": "Cmcm", "share_of_atoms": 0.909, "formation_energy_eV_per_atom": -1.793, "structure_is_from": "the Materials Project"}, {"formula": "O2", "space_group": "C2/m", "share_of_atoms": 0.091, "formation_energy_eV_per_atom": -0.028, "structure_is_from": "the Materials Project"}], "energy_above_that_mixture_meV_per_atom": 39}, "notes_on_the_results": {"notes": ["Through its 8 O, Ca shares edges with 6 Ca and 6 Pt. Through its 6 O, Pt shares edges with 6 Ca, and corners with 6 Pt (Pt–O–Pt 132°).", "The relaxed crystal is itself among the listed phases, one from Alexandria.", "The Pt ions lie on a symmetry axis and, by a rough count from the net moment, may have their d level partly filled. Uniform strains that split it led to no clearly lower state, but no run started from a Jahn–Teller distortion that alternates from ion to ion. So r²SCAN could have missed a gap that needs such a distortion, or an order of the orbitals or charges."]}, "run_times": {"relaxation_and_ground_state": ["The learned potential PET-MAD, first guess at the structure, which DFT may not use (22 atoms): 18 s on 4 vCPUs (AMD EPYC).", "Our DFT code, r²SCAN single point, 11 runs (22 atoms): from 9 s (5×5×5 k-mesh, light settings) to 77 s (4×4×4 k-mesh, spin-polarised, light settings) on 4 vCPUs (AMD EPYC), summing to 4.8 min.", "Our DFT code, r²SCAN single point, 8 runs (spin-polarised): from 12 s (22 atoms, 7×7×7 k-mesh) to 60 s (22 atoms, 4×4×4 k-mesh, light settings) on 16 vCPUs (AMD EPYC), summing to 3.5 min.", "Our DFT code, r²SCAN relaxation, 4 runs (spin-polarised): from 13 s (22 atoms, 5×5×5 k-mesh, 5 steps) to 83 s (44 atoms, 216 k-points, 2 steps) on 16 vCPUs (AMD EPYC), summing to 3.2 min.", "Our DFT code, r²SCAN single point with band energies, 2 runs (22 atoms, 432 k-points, spin-polarised): 17 s (bands at 11 k-points) and 22 s (bands at 47 k-points) on 16 vCPUs (AMD EPYC).", "Our DFT code, r²SCAN single point with density of states (22 atoms, 4×4×4 k-mesh, 8×8×8 k-mesh for the density of states, spin-polarised): 16 s on 16 vCPUs (AMD EPYC).", "Our DFT code, r²SCAN+SOC single point with density of states, 2 runs (22 atoms, 4×4×4 k-mesh, 8×8×8 k-mesh for the density of states): 56 to 59 s each on 16 vCPUs (AMD EPYC).", "Our DFT code, r²SCAN+SOC single point with density of states (22 atoms, 4×4×4 k-mesh, 8×8×8 k-mesh for the density of states): 7.1 min on 16 vCPUs (AMD EPYC).", "Together these used 4.8 vCPU-hours."]}}